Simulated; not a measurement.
{"formula": "SnSi2Te6", "space_group": "C2/c", "property": "orbital make-up of the electronic states", "method": {"name": "r²SCAN+rVV10, with Löwdin's projections of the states", "program": "our DFT code", "known_error": "In our tests on 61 crystals, our DFT code and VASP agreed within 0.05 eV on a centre and 1 point on a share nine times in ten, but another choice of orbitals often changes a share by 10 to 60% of itself, and typically moves a centre by 0.1 eV, or by 0.3 for an early metal's d and 0.7 for a metal's p."}, "notes": ["Our DFT code projects the states on free atoms' orbitals, made orthogonal by Löwdin's method, and our own script averages over energy, so counts and shares are approximate.", "A shell's centre is the mean energy of the middle 80% of its filled states, over all its element's atoms, and its marks are the means around their 10% and 90% points. Its count includes its share of the bonds, so a formally empty shell has one too.", "Energies are from the valence-band top, and states are counted down to −17 eV. A shell may have gaps between its marks, so its centre is a mean and needn't be a level. Weight in a distant band can pull a mark far out, and the centre too.", "The shares of the highest filled and the lowest empty state are means over any states that are degenerate with them. Those within 0.3 eV can differ, since a flatter band nearby can outweigh that state.", "The rest of the states lies in shells that aren't named, such as most elements' outer s, or in no orbital, as between the atoms.", "These states are calculated without spin–orbit coupling, which would split Sn 5p and Te 5p."], "caution": "The crystal's structure or ground state is in some doubt; see the notes after the results.", "structure": {"cell": {"a": 13.295, "b": 12.518, "c": 7.214, "beta": 104.18}, "sites": [["Sn", "4e", 0, 0.128, 0.25], ["Si", "8f", 0.193, 0.441, 0.2227], ["Te", "8f", 0.1131, 0.0662, 0.6714], ["Te", "8f", 0.1253, 0.3941, 0.5152], ["Te", "8f", 0.146, 0.2782, 0.003]], "relaxed_in": "r²SCAN+rVV10", "starting_structure": "a calculated one from the Alexandria database"}, "values": {"filled_shells": {"Sn 5s": {"electrons_per_atom": 1.9, "centre_eV": -6.22, "lower_mark_eV": -9.3, "upper_mark_eV": -1.3}, "Sn 5p": {"electrons_per_atom": 2.0, "centre_eV": null, "lower_mark_eV": null, "upper_mark_eV": -1.2}, "Si 3p": {"electrons_per_atom": 2.5, "centre_eV": null, "lower_mark_eV": null, "upper_mark_eV": -2.1}, "Te 5s": {"electrons_per_atom": 1.8, "centre_eV": -11.33, "lower_mark_eV": -13.1, "upper_mark_eV": -5.8}, "Te 5p": {"electrons_per_atom": 4.2, "centre_eV": -2.89, "lower_mark_eV": -6.3, "upper_mark_eV": -0.8}}, "shares_within_0.3_eV_of_the_valence_band_top_percent": {"Te 5p": 83, "Sn 5s": 5, "Sn 5p": 4, "Si 3p": 3, "Te 5s": 2, "the rest": 4}, "shares_within_0.3_eV_of_the_conduction_band_bottom_percent": {"Te 5p": 68, "Si 3p": 9, "Te 5s": 8, "Sn 5p": 5, "Sn 5s": 1, "the rest": 8}, "shares_of_the_highest_filled_state_percent": {"Te 5p": 86, "Sn 5s": 5, "Si 3p": 3, "Sn 5p": 2, "Te 5s": 1, "the rest": 3}, "shares_of_the_lowest_empty_state_percent": {"Te 5p": 66, "Te 5s": 10, "Si 3p": 10, "Sn 5p": 7, "the rest": 8}}, "ground_state": {"method": "r²SCAN+rVV10", "program": "our DFT code", "energy_above_hull_meV_per_atom": 102, "magnetic_order": "none"}, "notes_on_the_results": {"notes": ["Part of Sn 5p lies far down, among the s bands, which pull its lower mark down to −10.4 eV, and can pull its centre too, which comes out at −3.65 eV, so neither is given as a value.", "Part of Si 3p lies far down, among the s bands, which pull its lower mark down to −11.7 eV, and can pull its centre too, which comes out at −5.17 eV, so neither is given as a value.", "The remaining notes are on the crystal's structure and ground state.", "In r²SCAN+rVV10, a gap as narrow as this crystal's is often half the real one, or less."]}, "run_times": {"this_property": ["Our DFT code, r²SCAN+rVV10 single point with density of states (18 atoms, 80 k-points, 392-point k-mesh for the density of states): 71 s on 16 vCPUs (AMD EPYC)."]}}